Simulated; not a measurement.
{"material": "amorphous Si₅₁Sr₃₀Al₁₉ oxynitride with 19% N", "nominal_atomic_percent": {"Al": 7.71, "N": 11.29, "O": 48.15, "Si": 20.68, "Sr": 12.17}, "how_its_cells_were_made": "The learned potential PET-MAD-S 1.6 cooled 6 melts of about 100 atoms (starting temperature 3800 to 4300 K) at 84 to 94 K/ps, with its pressure corrected to DFT's, to 45% of their starting temperature, and then to 300 K in a few ps. VASP, in r²SCAN+rVV10 without spin, then relaxed each glass's atoms and volume at 0 K. Springs kept the hot anions from pairing. So fast a quench leaves more disorder than a real glass has, and the composition may really crystallise or unmix.", "cell": "Number 1 of 6. One cell's values scatter about the glass's.", "atoms_in_the_cell": {"Al": 7, "N": 11, "O": 46, "Si": 20, "Sr": 12}, "structure": {"method": "A learned potential's quench, last relaxed in r²SCAN+rVV10 by our DFT code.", "cubic_cell_side_angstrom": 11.185, "positions_angstrom": {"Al": [[7.48, 0.01, 1.39], [4.68, 11.11, 0.55], [3.9, 7.01, 4.37], [5.71, 4.39, 5.23], [1.46, 5.03, 8.0], [0.46, 0.94, 7.34], [4.1, 9.59, 6.18]], "N": [[2.31, 6.52, 5.2], [3.18, 4.52, 8.23], [0.94, 6.81, 11.03], [7.87, 10.6, 3.09], [6.76, 4.01, 6.76], [0.82, 4.24, 6.36], [5.72, 5.49, 9.1], [4.88, 8.51, 4.97], [6.72, 8.32, 9.31], [5.52, 6.05, 4.57], [5.37, 10.09, 10.37]], "O": [[7.59, 7.9, 5.28], [5.94, 0.79, 1.4], [1.21, 0.59, 8.88], [4.23, 3.39, 2.44], [9.71, 5.96, 10.11], [3.27, 7.13, 9.2], [4.29, 9.89, 1.89], [9.91, 10.86, 9.46], [3.97, 0.01, 5.44], [5.75, 2.65, 9.06], [7.07, 3.54, 4.27], [7.2, 10.77, 8.16], [6.08, 7.55, 0.71], [0.84, 9.92, 10.71], [10.45, 2.2, 7.52], [10.71, 1.79, 2.49], [11.06, 5.58, 4.25], [10.88, 10.76, 6.54], [10.22, 10.57, 1.61], [5.8, 7.18, 7.1], [0.01, 1.2, 0.01], [0.63, 4.52, 9.53], [4.78, 9.88, 7.76], [3.24, 0.63, 11.14], [7.63, 9.66, 0.45], [7.94, 4.02, 9.24], [10.78, 4.84, 1.02], [0.95, 6.76, 7.54], [2.07, 4.21, 3.83], [3.79, 7.23, 2.6], [1.83, 9.0, 2.41], [3.21, 8.18, 0.28], [0.35, 8.37, 5.58], [8.1, 6.43, 8.14], [2.56, 8.89, 6.76], [4.34, 3.3, 5.04], [9.35, 3.55, 5.54], [3.51, 5.5, 10.88], [8.6, 1.27, 0.73], [2.76, 1.65, 3.82], [9.88, 4.81, 7.67], [1.51, 10.73, 4.59], [10.18, 10.0, 4.23], [1.89, 1.38, 6.43], [7.6, 1.48, 5.79], [9.4, 8.26, 2.39]], "Si": [[0.17, 0.02, 10.04], [8.93, 5.25, 8.89], [2.56, 6.88, 10.72], [2.55, 0.7, 5.15], [0.03, 5.4, 10.76], [1.66, 7.61, 6.36], [3.36, 3.23, 3.75], [9.35, 9.82, 2.83], [3.97, 5.57, 9.18], [6.39, 8.79, 10.93], [6.54, 6.88, 8.49], [6.39, 3.97, 8.46], [1.29, 5.12, 4.97], [7.74, 3.05, 5.7], [6.04, 9.88, 8.78], [10.12, 1.02, 1.24], [10.51, 3.61, 6.74], [6.06, 7.4, 5.52], [3.27, 8.61, 1.87], [0.24, 9.97, 5.24]], "Sr": [[5.13, 5.37, 1.46], [2.88, 9.67, 9.4], [5.8, 1.27, 3.83], [1.71, 0.2, 1.82], [8.26, 10.47, 5.97], [6.58, 8.47, 2.87], [8.16, 1.39, 9.34], [0.41, 7.06, 2.39], [9.61, 6.69, 5.95], [3.32, 2.22, 9.18], [9.83, 3.85, 2.95], [9.9, 8.67, 10.82]]}}, "density": {"method": "The volume that VASP's r²SCAN+rVV10 gave after the learned potential's quench.", "known_error": "It was 4% from the measured density (root mean square) in 45 oxide glasses and dense films.", "g_per_cm3": 3.19}, "thermal_conductivity": {"method": "Calculated by the harmonic theory of Allen and Feldman, in r²SCAN+rVV10 without spin, by our plane-wave PAW DFT code. That relaxed the cell's atoms again at its volume, to 0.003 eV/Å, and found its force constants by perturbation theory, at 500 eV and Γ. They were interpolated to 4×4×4 wavevectors, with the long-ranged forces of the Born charges. A mode's diffusivity sums its couplings to the others by the heat flux, and we gave that sum's delta function a Gaussian's standard deviation of 1.4 meV, which is four spacings of the lower half of the modes. The modes have Bose–Einstein statistics, and the structure is frozen at every temperature. Anharmonicity, the long free paths of sound waves, any electrons' heat and a film's interfaces are left out.", "known_error": "It usually reads low, and it failed its check on films. For about 55 bulk oxide glasses at room temperature, it gave a median 0.8 of the measured value, and 0.65 to 1.1 for eight in ten. About a quarter of those were measured as diffusivities, which we multiplied by our own heat capacities. For 19 oxide and nitride films the median was 0.8 too, but that range was 0.5 to 1.6, and it predicted the changes between one laboratory's films no better than assuming none. In–Zn and In–Ga–Zn oxides read 0.45 to 0.75, and no oxide of Hf or Zr could be checked. Other temperatures are nearly unchecked, and the cold values can be much lower still, as Si₃N₄'s was at 100 K.", "at_300_k_w_per_m_k": 0.667, "along_x_y_and_z_at_300_k_w_per_m_k": [0.753, 0.621, 0.628], "by_temperature_w_per_m_k": {"100 K": 0.355, "150 K": 0.478, "200 K": 0.562, "250 K": 0.622, "300 K": 0.667, "400 K": 0.729, "500 K": 0.766, "600 K": 0.791}}, "dielectric_response": {"method": "Perturbation theory in r²SCAN+rVV10 by our DFT code, on a shifted 2×2×2 mesh, with the ions' part from the harmonic modes at Γ. One soft mode can dominate that part in a cell.", "known_error": "These weren't themselves checked against measurements. In 356 oxide cells both constants were a median 2% above those of a method in VASP, whose static constant erred by about 25% against measured oxides. That one was 1.6 to 1.8 times too high for five of nine films with much La or Zr, and only 0.4 to 0.6 of the four highest measured constants, those of Nb₂O₅, SrTa₂O₆, LaLuO₃ and a bismuth borate.", "electronic_dielectric_constant": 2.75, "static_dielectric_constant": 8.28, "mean_born_charges_e": {"Al": 2.5, "N": -2.09, "O": -1.8, "Si": 2.96, "Sr": 2.44}}, "run_times": ["r²SCAN+rVV10 relaxation, perturbation theory with a field and Allen–Feldman sums in our DFT code (96 atoms): 444 s on 16 vCPUs (AMD EPYC)."]}